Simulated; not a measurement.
{"formula": "Pd7SnSe2", "space_group": "I4/mmm", "property": "plasma frequency and Fermi velocity", "method": {"name": "r²SCAN", "program": "The DFT code and BoltzTraP2 26.3.1", "known_error": "In our tests on 28 metals, its plasma frequencies missed the measured ones by 13% in the median and were mostly too high, most of all in the magnets Fe and FeSn, at 1.7 and 2.6 times the measured."}, "notes": ["BoltzTraP2 interpolated the bands from 918 irreducible k-points. The sums over the Fermi surface are at 300 K, without spin–orbit coupling. The plasma frequency is Drude's, unscreened. All electrons are taken to have one mean free path λ, which isn't calculated. Correlations that make electrons heavier are left out."], "structure": {"cell": {"a": 4.124, "c": 20.003}, "sites": [["Pd", "2a", 0, 0, 0], ["Pd", "4d", 0, 0.5, 0.25], ["Pd", "8g", 0, 0.5, 0.0952], ["Sn", "2b", 0, 0, 0.5], ["Se", "4e", 0, 0, 0.1721]], "relaxed_in": "r²SCAN", "starting_structure": "a calculated one from the Alexandria database"}, "values": {"plasma_frequency_eV": 3.74, "rms_fermi_velocity_1e5_m_per_s": 3.94, "resistivity_times_mean_free_path_1e-16_ohm_m2": 15.2, "lowest_plasma_frequency_eV": 3.43, "highest_plasma_frequency_eV": 3.89, "resistivity_times_mean_free_path_along_best_axis_1e-16_ohm_m2": 13.0, "resistivity_times_mean_free_path_along_worst_axis_1e-16_ohm_m2": 22.7}, "ground_state": {"method": "r²SCAN", "program": "dft", "energy_above_hull_meV_per_atom": 83, "magnetic_order": "none"}, "notes_on_the_results": {"notes": ["The plasma frequency is 3.89 eV in the ab plane and 3.43 along c, with a root mean square of 3.74. On their own k-mesh, these sums have 0.59 states per eV and atom at the Fermi level.", "The resistivity times λ is 13.0 × 10⁻¹⁶ Ω m² in the ab plane and 22.7 along c, with a harmonic mean of 15.2."]}, "run_times": {"this_property": ["r²SCAN single point with band energies (10 atoms, 256 k-points, bands at 60 k-points): 14 s on 4 vCPUs (AMD EPYC).", "r²SCAN single point with band energies, 6 runs (10 atoms, 256 k-points): from 11 s (bands at 157 k-points) to 26 s (bands at 918 k-points) on 16 vCPUs, summing to 1.8 min.", "BoltzTraP2, band interpolation and Boltzmann transport, 4 runs (10 atoms, 7 bands): from 4 s (60 irreducible k-points) to 10 s (918 irreducible k-points) on 4 vCPUs (AMD EPYC), summing to 27 s.", "Together these used 32 vCPU-minutes."]}}